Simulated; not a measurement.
{"formula": "V", "space_group": "Pmma", "property": "phonon-limited electrical resistivity", "method": {"name": "An attempt at harmonic phonons and their coupling to the electrons by linear response in r²SCAN, without spin–orbit coupling", "program": "dft", "known_error": "In our tests, several metals that have been made had an imaginary phonon in PBEsol, and of the 48 that didn't, three had one in r²SCAN."}, "structure": {"cell": {"a": 4.898, "b": 4.458, "c": 2.451}, "sites": [["V", "2a", 0, 0, 0], ["V", "2f", 0.25, 0.5, 0.4379]], "relaxed_in": "r²SCAN", "starting_structure": "a calculated one from the Alexandria database"}, "values": {"resistivity_300K_microohm_cm": null}, "ground_state": {"method": "r²SCAN", "program": "dft", "energy_above_hull_meV_per_atom": 74, "magnetic_order": "none"}, "notes_on_the_results": {"notes": ["No value is given. In r²SCAN it has an imaginary harmonic phonon, of 9.1i meV at q = (0, 0, 0.4) in the reciprocal axes of the cell that is given. The crystal may distort, or be held by its atoms' own motion, or the functional may be wrong. In that phonon, V has 100% of the atoms' mean square displacement. That displacement is 100% along a. Of the mean square motion between V and its nearest neighbours (V), nearly all is across the bonds.", "The remaining notes are on the crystal's structure and ground state.", "The crystal's relaxation began in space group Pbcm with 8 atoms in the primitive cell, and ended within 0.03 Å of the higher symmetry of space group Pmma.", "The crystal lies 74 meV per atom above another structure of this formula, a measured one (COD 4302557) in space group Im-3m."]}, "run_times": {"this_property": ["r²SCAN single point (4 atoms, 168 k-points): 4 s on 4 vCPUs (Intel Xeon).", "r²SCAN relaxation (4 atoms, 660 k-points, 6 steps): 16 s on 4 vCPUs (Intel Xeon).", "r²SCAN relaxation (4 atoms, 3,960 k-points, 7 steps): 15 s on 16 vCPUs (AMD EPYC).", "r²SCAN DFPT electron–phonon coupling with its ground state, Boltzmann resistivity and Eliashberg equations, stopped early after an imaginary phonon (4 atoms, 1,215 k-points, 45-point q-mesh): 2.7 min on 60 vCPUs (Intel Xeon).", "Together these used 2.8 vCPU-hours."]}}